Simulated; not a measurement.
{"film": "amorphous Ga–Zn oxide (Ga:Zn = 5:1)", "defect": "one H in an oxygen vacancy", "method": "Plane-wave PAW DFT in VASP 6.6.1, with the potentials In_d, Ga_d_GW, Zn, O and H, at 450 eV, in a periodic amorphous cell of about 72 metal atoms, made self-consistent at the one k-point (¼, ¼, ¼). Each run begins with a rough one in PBEsol, which in a charged cell gives a BRMIX warning, as it starts from neutral atoms. Every run is a single point at a structure that r²SCAN relaxed in our DFT code, in a cell that a learned potential had quenched. A defect's structure is a minimum from a search about one site. It needn't be the lowest there, nor its charge the stable one. The cell has one defect for about 100 O, and a uniform background cancels any charge. Its O are matched to the perfect film's by the least movement, which also names any vacant site, and a distance from the defect is from the nearest of that site and its H. r²SCAN and LAK are meta-GGAs, and HSE06 is a screened hybrid. A shift is a core electron's binding energy, as XPS sees it, less its element's mean in the perfect cell. An initial-state shift has no hole, and is that of the depth of r²SCAN's 1s level, for the metals too. A shift with the hole comes from the cost in total energy of taking an electron from one atom's O 1s, In 3d, Ga 2p or Zn 2p shell and out of the cell, while the valence electrons relax, without spin, and the atoms and the other core electrons are held. That cost less the 1s level's depth is set against its mean over eight O, or two atoms of that metal, drawn at random from the perfect cell, and the difference is added to the initial-state shift. A defect's cell is aligned with the perfect one on the levels of the half of the atoms that lie furthest from the defect. The atoms described are any hydroxyl's O, the nearest metal to any H on metal and, where electrons are trapped, the nearby metal or pair of metals whose spheres gain most s electrons in r²SCAN. Beside an H, those must also match the metals that hold the electrons in our DFT code. If that leaves no O or no metal, the most changed one is added, which is that within 4 Å whose 1s level the defect moves most, up or down. In, Ga and Zn count as bonded to O within 2.65, 2.35 and 2.5 Å, and to H within 2.45, 2.2 and 2.25, and H to O within 1.3.", "film's_making": "The film is modelled by 8 cubic, periodic and stoichiometric cells of 174 atoms, with no surface and no hydrogen of their own. A learned potential cooled each from a melt, at 10 K/ps from 1,900 to 700 K, at no pressure. r²SCAN relaxed the cells to zero pressure, though a cube keeps a shear stress of about 1 GPa, and aged them: it put a vacancy (neutral, and +2) or a proton at each O, or a hydride beside each metal atom, relaxed, undid that and relaxed again, and kept any form that was over 0.04 eV lower with no O–O or metal–metal bond. A wider search can still find lower ones. A sputtered or ALD film isn't made so, and its structure may differ.", "known_errors": "An initial-state shift can have the wrong sign beside a defect: in our first 450 or so defects, r²SCAN's hole added 0.4 to 1.0 eV at a hydroxyl, and took 0.3 to 1.0 eV from a metal with trapped electrons, 0.2 ± 0.1 from a hydride's metal and 0.1 ± 0.2 from an O beside a vacancy. Beside a charged defect that was alone, with no free carriers, the shifts would be roughly 0.2 eV higher for each positive charge and lower for each negative one, which can be 100% of them, and that isn't added. The few drawn atoms leave the zero of the shifts with a hole unsure by about 0.04 eV, or 8% of a shift of 0.5 eV. In five defects' cells, a cutoff of 600 eV or four k-points moved r²SCAN's shifts by at most 0.01 eV, or 2% of their mean size. Between gases, such shifts were within about 5% of those of PySCF with all electrons, though each metal had only two or three gases. No larger cell was tried, and no second code has repeated a film.", "lab_check": "Against hydroxyls' measured O 1s shifts in eight crystalline hydroxides and oxyhydroxides, r²SCAN's were 14% (0.16 eV) off on average, mostly too small, which passes our bar of 25%. LAK's and HSE06's were 12% off. In amorphous InGaZnO₄, ZnGa₂O₄ and ZnAl₂O₄, seven separations of O 1s from a metal's line, less the same in that metal's own oxide, were 92% (0.23 eV) off in r²SCAN, which misses that bar, though the sources themselves scatter by 0.1 to 0.3 eV. The shifts of metal–metal bonds in GaSe and InSe had the right sign and were 33% too small, but are too few for a test. No shift at a vacancy or a hydride was checked.", "series": "XPS shifts: single H atoms in oxygen vacancies in amorphous Ga–Zn oxide (Ga:Zn = 5:1)", "cell": {"name": "cell 8, site 132", "atoms_with_no_defect": "Ga60 Zn12 O102", "side_Å": 12.8, "film's_density_g/cm³": 5.2}, "charge": "+1", "hydrogen_is": "H on metal", "metals_about_the_vacant_site_in_the_perfect_film": "Ga3", "atoms_within_4_Å_of_the_defect_or_described_below,_by_their_numbers_in_this_cell,_xyz_in_Å": "the vacant site: 0.35 0.06 0.21; H 173: 0.00 0.00 0.00; Ga 39: -0.83 1.06 -0.83; O 164: 1.69 -0.34 1.60; Ga 59: -0.04 -1.02 1.87; Ga 50: 2.34 -0.67 -0.04; O 134: -1.34 -1.99 -1.31; O 135: -2.54 1.09 -0.13; O 104: 1.69 -1.82 -1.37; O 144: -1.76 -0.39 2.19; O 130: -0.12 2.73 -0.81; O 77: 0.28 -2.67 1.06; O 74: -1.11 0.59 -2.58; Ga 49: 0.22 -2.77 -0.80; O 166: 2.93 0.50 -1.38; Ga 11: 0.95 3.50 0.42; Zn 70: 2.68 0.78 2.83; Ga 19: -3.15 0.70 1.58; Ga 27: -1.78 -1.09 -2.99; O 87: 0.96 1.33 3.67; O 146: -0.07 -1.20 3.78; Ga 58: 2.64 -0.81 -2.74; O 131: 4.09 -1.14 0.21; O 155: 2.60 3.13 1.18", "atoms": [{"line": "O 1s of atom 134", "is": "the most changed O within 4 Å", "neighbours_(and_how_many_O_each_metal_has)": "Ga at 1.81 Å (4 O), Ga at 1.89 Å (5 O), Ga at 1.96 Å (5 O)", "from_the_defect_Å": 2.74, "in_the_perfect_film": "Ga at 1.85 Å (4 O), Ga at 1.96 Å (5 O), Ga at 2.00 Å (5 O), Zn at 2.19 Å (4 O)", "moved_from_there_Å": 0.68, "initial-state_shift_in_r²SCAN_eV": -0.35, "of_which_the_change_from_the_perfect_film_eV": -0.78, "shift_with_the_hole_eV": {"r²SCAN": -0.28, "LAK": -0.28, "HSE06": -0.28}}, {"line": "Ga 2p of atom 39", "is": "the nearest metal to an H on metal", "neighbours": "O at 1.82, 1.83 and 1.85 Å; H at 1.58 Å; nearest metal Ga at 3.07 Å", "from_the_defect_Å": 1.58, "in_the_perfect_film": "O at 1.81, 1.84, 1.85 and 1.86 Å; nearest metal Ga at 3.09 Å", "moved_from_there_Å": 0.14, "initial-state_shift_in_r²SCAN_eV": -0.35, "of_which_the_change_from_the_perfect_film_eV": 0.09, "shift_with_the_hole_eV": {"r²SCAN": -0.5, "LAK": -0.49, "HSE06": -0.52}}], "other_atoms_within_4_Å": {"columns": "the atom (and its neighbours), its distance from the defect in Å, its initial-state shift in r²SCAN, and the change in that from the perfect film, in eV", "rows": ["O 164 (Ga2Zn, was Ga2Zn2) 1.98 0.59 0.39", "Ga 59 (4 O and 1 H, was 5 O) 2.02 0.63 0.58", "Ga 50 (4 O, was 5 O) 2.13 0.31 0.27", "O 135 (Ga3) 2.77 -0.27 -0.09", "O 104 (Ga3) 2.79 0.53 0.31", "O 144 (Ga3) 2.83 0.33 0.34", "O 130 (Ga2Zn) 2.85 -0.45 0.06", "O 77 (Ga2Zn) 2.86 0.29 0.39", "O 74 (Ga3) 2.87 -0.32 -0.21", "Ga 49 (4 O) 2.89 -0.03 -0.05", "O 166 (Ga3) 3.07 0.14 0.21", "Ga 11 (4 O) 3.50 -0.28 0.04", "Zn 70 (4 O) 3.58 0.36 -0.04", "Ga 19 (5 O) 3.60 -0.17 0.07", "Ga 27 (5 O) 3.65 -0.55 -0.42", "O 87 (Ga2Zn) 3.74 -0.35 -0.08", "O 146 (Ga4) 3.81 0.69 0.25", "Ga 58 (5 O) 3.84 0.37 0.04", "O 131 (Ga3) 3.93 -0.01 0.28", "O 155 (Ga2Zn) 3.93 0.32 0.07"]}, "initial-state_shifts_in_r²SCAN_of_the_cell's_101_O": {"mean_change_from_the_perfect_film_of_the_13_within_4_Å_eV": 0.09, "greatest_eV": {"here": 0.92, "at_the_same_sites_in_the_perfect_film": 0.9}, "number_over_+0.8_eV": {"here": 3, "at_the_same_sites_in_the_perfect_film": 2}}, "rough_addition_to_the_shifts_beside_the_defect_if_it_were_alone,_with_no_background_or_free_carriers,_as_a_point_charge_in_the_film's_calculated_static_permittivity_eV": 0.24, "mean_seconds_for_one_hole_on_16_vCPUs,_with_the_last_two_starting_from_r²SCAN's_orbitals": {"the start in PBEsol": 262, "r²SCAN": 334, "LAK": 396, "HSE06": 3286}, "run_times": ["r²SCAN ground state, with core levels and field gradients, in VASP, 2 runs (174 atoms): 593 to 838 s each on 16 vCPUs (AMD EPYC, Intel Xeon).", "single points with a core hole in r²SCAN, then LAK, then HSE06, in VASP, 2 runs (174 atoms): 4,070 to 4,489 s each on 16 vCPUs (AMD EPYC, Intel Xeon).", "LAK ground state, with core levels and field gradients, in VASP (174 atoms): 752 s on 16 vCPUs (AMD EPYC).", "HSE06 ground state, with core levels and field gradients, in VASP (174 atoms): 3,078 s on 16 vCPUs (AMD EPYC)."]}